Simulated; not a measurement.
{"formula": "CaMn4O6", "space_group": "P2_1", "property": "electronic permittivity and Born charges", "method": {"name": "HSE06 perturbation theory, with the ions held, on the structure from r²SCAN+U (U = 1.7 eV on Mn), in its magnetic order", "program": "dft", "known_error": "In our tests of HSE06 on 15 magnetic insulators, beside four in which it gave no value or didn't finish, the electronic permittivity was typically 6% from the measured one, and no crystal's mean error was much over 10%, except in two compounds of Eu, whose values were 20 and 51% too high."}, "notes": ["The indices and the reflectance, at normal incidence, hold well below the gap and above the vibrations, and the polarisability is by Clausius and Mossotti's relation. A single permittivity is a mean over directions, and the single index and the reflectance follow from the mean electronic permittivity. The principal indices are listed lowest first, and the birefringence is their spread.", "Tensors have x along a and y in the plane of a and b, and a Born tensor is that of the atom at its site's listed position, with a row for each direction of the field. An element's sites are numbered in the structure's order.", "The structure's stability wasn't tested in HSE06.", "The remaining notes are on the crystal's structure and ground state.", "In our tests on oxides, the gap in r²SCAN with a U missed measured ones by 0.5 eV on average, and was about as often too wide as too narrow.", "r²SCAN+U can choose the wrong magnetic order, or give one to a crystal that really has none.", "With a U, an order of the d orbitals can distort a crystal far more than it really does."], "caution": "Some of these results are doubtful; see the notes after them.", "values": {"electronic_permittivity": 4.92, "refractive_index": 2.22, "principal_refractive_indices": [2.043, 2.216, 2.381], "birefringence": 0.338, "reflectance_below_the_gap": 0.143, "electronic_polarisability_Å3_per_formula_unit": 16.6, "electronic_permittivity_tensor": [[4.84, 0, -0.74], [0, 4.91, 0], [-0.74, 0, 5.0]], "born_charges_e": [{"site": "Ca", "mean": 2.66, "tensor": [[2.49, 0.04, -0.13], [0.07, 2.79, -0.33], [-0.07, 0.06, 2.69]]}, {"site": "Mn1", "mean": 2.51, "tensor": [[2.48, 0.06, -0.1], [-0.02, 2.58, -0.49], [-0.1, -0.02, 2.47]]}, {"site": "Mn2", "mean": 3.08, "tensor": [[3.11, 0.23, -0.23], [0.37, 3.64, 0.37], [-0.48, 0.1, 2.51]]}, {"site": "Mn3", "mean": 3.02, "tensor": [[3.02, -0.12, -0.22], [-0.35, 3.23, -0.21], [-0.44, -0.3, 2.81]]}, {"site": "Mn4", "mean": 2.5, "tensor": [[2.44, -0.4, -0.29], [-0.14, 1.92, 0.28], [-0.14, 0.39, 3.14]]}, {"site": "O1", "mean": -2.18, "tensor": [[-2.25, -0.13, -0.03], [0.13, -2.2, 0.01], [0.07, 0.11, -2.08]]}, {"site": "O2", "mean": -2.33, "tensor": [[-1.55, 0.1, -0.07], [0.03, -3.46, -0.55], [-0.07, -0.44, -1.99]]}, {"site": "O3", "mean": -2.25, "tensor": [[-2.28, -0.09, 0.21], [0.21, -2.15, -0.13], [0.15, 0.04, -2.33]]}, {"site": "O4", "mean": -2.48, "tensor": [[-2.85, -0.01, 0.56], [-0.14, -1.83, 0.38], [0.58, 0.39, -2.76]]}, {"site": "O5", "mean": -2.32, "tensor": [[-2.69, -0.11, 0.43], [-0.05, -1.84, 0.26], [0.53, 0.44, -2.42]]}, {"site": "O6", "mean": -2.2, "tensor": [[-1.92, 0.05, -0.13], [0.03, -2.65, 0.43], [-0.04, 0.37, -2.04]]}]}, "structure": {"cell": {"a": 3.133, "b": 15.236, "c": 5.274, "beta": 102.39}, "sites": [["Ca", "2a", 0.2301, 0, 0.3156], ["Mn", "2a", 0.0361, 0.609, 0.1927], ["Mn", "2a", 0.0488, 0.3826, 0.1885], ["Mn", "2a", 0.327, 0.7067, 0.7174], ["Mn", "2a", 0.3664, 0.2937, 0.7341], ["O", "2a", 0.0153, 0.7603, 0.9658], ["O", "2a", 0.141, 0.489, 0.3627], ["O", "2a", 0.2466, 0.8249, 0.5533], ["O", "2a", 0.3612, 0.1686, 0.5502], ["O", "2a", 0.3741, 0.4107, 0.9288], ["O", "2a", 0.4012, 0.6006, 0.8991]], "relaxed_in": "r²SCAN+U (U = 1.7 eV on Mn)", "starting_structure": "a calculated one from the Materials Project"}, "ground_state": {"method": "r²SCAN+U", "program": "dft", "energy_above_hull_meV_per_atom": 34, "magnetic_order": "ferrimagnetic"}, "notes_on_the_results": {"notes": ["Where the gap without exact exchange is narrow or closed, as it is here, HSE06's electronic permittivity can be far off.", "The remaining notes are on the crystal's structure and ground state.", "The crystal's relaxation began in space group Cmcm with 22 atoms in the primitive cell, and didn't keep that symmetry.", "Against the structure on which the magnetic orders were first compared, the lowest one's relaxation shifts atoms by up to 0.26 Å."]}, "run_times": {"this_property": ["HSE06 single point (22 atoms, 32 k-points, spin-polarised): 9.1 min on 16 vCPUs (Intel Xeon).", "HSE06 DFPT permittivity and Born charges with their ground state (22 atoms, 32 k-points, further k-points of its own for the field's response, spin-polarised): 14 min on 32 vCPUs (Intel Xeon).", "Together these used 9.7 vCPU-hours."]}}